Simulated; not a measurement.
{"formula": "Bi5Ga3Cl12", "space_group": "R-3c", "property": "band gap", "method": {"name": "HSE06, without phonons or spin–orbit coupling, but for the values that name the coupling", "program": "dft", "known_error": "In our tests on 56 compounds of Tl, Pb or Bi, HSE06 without spin–orbit coupling missed the measured gap by 0.5 eV on average, and was usually too wide."}, "notes": ["The change that spin–orbit coupling makes to the gap is from HSE06 made self-consistent with it.", "HSE06's band edges weren't searched for again with the coupling, so its gap with that may really be narrower.", "In our tests on 16 gaps under 4 eV, HSE06 with the coupling was 0.2 eV narrower than measured on average, and it can be 1 eV narrower in an ionic crystal.", "Coordinates of k are in the reciprocal axes of the conventional cell.", "The remaining notes are on the crystal's structure and ground state.", "A measured crystal that otherwise matches it is reported with a distortion to a lower symmetry, which the calculated one lacks."], "caution": "The crystal's structure or ground state is in some doubt; see the notes after the results.", "structure": {"cell": {"a": 11.753, "c": 29.937}, "sites": [["Bi", "12c", 0, 0, 0.1714], ["Bi", "18e", 0.1606, 0, 0.25], ["Ga", "18e", 0.5256, 0, 0.25], ["Cl", "36f", 0.0046, 0.4226, 0.1902], ["Cl", "36f", 0.0559, 0.2169, 0.4095]], "relaxed_in": "r²SCAN+rVV10", "starting_structure": "a measured one from the Crystallography Open Database"}, "values": {"band_gap_eV": 2.4, "gap_type": "indirect", "valence_top_at": "Γ", "conduction_bottom_at": "zone-boundary point k = (0, 0.5, 1)", "least_direct_gap_eV": 2.46, "least_direct_gap_at": "zone-boundary point k = (0, 0.5, 1)", "band_gap_with_spin_orbit_eV": 1.99, "gap_type_with_spin_orbit": "direct, or nearly so", "least_direct_gap_with_spin_orbit_eV": 1.99}, "ground_state": {"method": "r²SCAN+rVV10", "program": "dft", "energy_above_hull_meV_per_atom": 0, "band_gap_eV": 2.02, "band_gap_with_spin_orbit_eV": 1.65, "magnetic_order": "none"}, "notes_on_the_results": {"notes": ["The remaining notes are on the crystal's structure and ground state.", "The crystal's relaxation began in space group R3c with 40 atoms in the primitive cell, and ended within 0.03 Å of the higher symmetry of space group R-3c.", "The ground state's band edges weren't searched for again with spin–orbit coupling, so its gap with that may be too wide."]}, "run_times": {"this_property": ["HSE06 single point with band energies (40 atoms, 9 k-points, bands at 4 k-points): 2.4 min on 32 vCPUs (AMD EPYC).", "HSE06 single point (40 atoms, 4 k-points): 22 s on 32 vCPUs (AMD EPYC).", "HSE06+SOC single point (40 atoms, 4 k-points): 86 s on 32 vCPUs (AMD EPYC).", "Together these used 2.2 vCPU-hours."]}}